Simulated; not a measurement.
{"formula": "Mg7Sb", "space_group": "Fm-3m", "property": "electric field gradients and quadrupole couplings", "method": {"name": "r²SCAN", "program": "dft", "known_error": "In our tests on 74 crystals, 83 quadrupole couplings of various elements lay typically 10% from the measured ones, and within 25% four times in five, though small ones can be far off."}, "notes": ["The gradients are for atoms at rest. Vzz is the tensor's principal value of largest size. A coupling is the size of eQVzz/h, for the isotope's tabulated quadrupole moment Q (Stone, IAEA, INDC(NDS)-0833, 2021). A site's number counts its element's sites in the structure's order.", "Spin–orbit coupling is left out, which can move the gradients at and beside Sb. In our tests it moved some heavy elements' by next to nothing, and Bi's in Bi₂Se₃ by over half."], "caution": "The crystal's structure or ground state is in some doubt; see the notes after the results.", "values": {"sites": {"Mg1": {"Vzz_1e21_V_per_m2": 0.0}, "Mg2": {"Vzz_1e21_V_per_m2": 0.76, "asymmetry": 0.57, "Vzz_axis": "along ⟨110⟩ (towards a neighbouring Sb)", "isotope": "25Mg", "quadrupole_coupling_size_MHz": 3.65, "highest_NQR_line_MHz": 1.04}, "Sb": {"Vzz_1e21_V_per_m2": 0.0}}}, "structure": {"cell": {"a": 8.982}, "sites": [["Mg", "4a", 0, 0, 0], ["Mg", "24d", 0, 0.25, 0.25], ["Sb", "4b", 0.5, 0.5, 0.5]], "relaxed_in": "r²SCAN", "starting_structure": "a calculated one from the Alexandria database"}, "ground_state": {"method": "r²SCAN", "program": "dft", "energy_above_hull_meV_per_atom": 81, "magnetic_order": "none"}, "notes_on_the_results": {"notes": ["The remaining notes are on the crystal's structure and ground state.", "Learned potentials relaxed some other structures of this formula and put them higher, and DFT didn't calculate them, so one may still be lower."]}, "run_times": {"this_property": ["r²SCAN single point with electric field gradients, 2 runs (8 atoms): 7 s (1,024 k-points) and 11 s (13×13×13 k-mesh) on 4 vCPUs (AMD EPYC)."]}}